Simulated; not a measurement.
{"formula": "Tl2Cu2SnS4", "space_group": "Ibam", "property": "the gap and the moments in a hybrid functional", "method": {"name": "a hybrid functional, starting from the crystal as relaxed in r²SCAN", "program": "dft", "settings": {"hybrid": "PBE0"}, "run_in": "PBE0", "as_run": ["The DFT code calculated the crystal as relaxed in r²SCAN, with no atom moved, in PBE0, which has 25% exact exchange at every range, with the rest of exchange and correlation from PBE."], "in_general": "Bands and any moments are made self-consistent in the hybrid from the ground state's magnetic order, with atoms held and without spin–orbit coupling. The less a crystal screens, the more exact exchange it needs. In our tests against 125 nonmagnetic solids' measured gaps, HSE06 was mostly nearer where PBE0 gave under 5 eV, which averaged 0.5 too wide. PBE0 was nearer above. Beyond 6.5 eV both fell short. The DFT code gives the levels and the moments, and our own scripts find the band edges among them.", "caveats": ["Spin–orbit coupling, which is left out, may narrow this gap. In our tests on 202 insulators with thallium, pooled over methods from PBE and r²SCAN to hybrids and G₀W₀, it took 0.15 eV off the gap in the median, and up to 1.0."]}, "notes": ["The DFT code calculated the crystal as relaxed in r²SCAN, with no atom moved, in PBE0, which has 25% exact exchange at every range, with the rest of exchange and correlation from PBE."], "structure": {"cell": {"a": 5.29, "b": 11.503, "c": 13.614}, "sites": [["Tl", "8j", 0.2364, 0.3789, 0], ["Cu", "8g", 0, 0.2748, 0.25], ["Sn", "4a", 0, 0, 0.25], ["S", "16k", 0.2328, 0.1308, 0.1448]], "relaxed_in": "r²SCAN", "starting_structure": "a measured one from the Crystallography Open Database"}, "values": {"band_gap_by_PBE0_in_eV": 1.7}, "notes_on_the_results": {"notes": ["Band gap (PBE0): 1.70 eV, indirect, from a point near k = (0.35, 0, 0) to Γ. The least direct gap is 2.21 eV, at a point near k = (0.28, 0, 0). Spin–orbit coupling, which is left out, may narrow this gap. In our tests on 202 insulators with thallium, pooled over methods from PBE and r²SCAN to hybrids and G₀W₀, it took 0.15 eV off the gap in the median, and up to 1.0. r²SCAN's own gap is 0.43 eV, and its least direct gap is 0.82 eV. Here k is in the reciprocal axes of the conventional cell."]}, "run_times": {"this_calculation": ["PBE0 single point (18 atoms, 45 k-points): 27 s on 16 vCPUs (AMD EPYC).", "PBE0 single point with band energies (18 atoms, 45 k-points, bands at 10 k-points): 79 s on 16 vCPUs (AMD EPYC).", "Together these used 28 vCPU-minutes."]}}